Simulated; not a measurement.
{"step": "Ti(CH3CH(CH3)O)2* → Ti(CH3CH(CH3)O)(CH3C(CH3)O)* + H*", "face": "C49-TiSi₂(021)", "about": "Part of a network of reactions for the thermal atomic layer deposition of TiSi2 on itself. The slab was cut from the crystal at rev-vdW-DF2's lattice (a = 3.537, b = 13.585, c = 3.572 Å), and is 8.6 Å thick, with its lowest 56% of atoms held and Si outermost. In rev-vdW-DF2 it had the lowest surface energy, by only 0.1%, of 34 endings of 9 low-index faces that aren't polar, each in its smallest cell, at chemical potentials midway between those of the film's equilibria with its two neighbouring solids. In rev-vdW-DF2's tests of this slab with Cl, CO and an adatom, a finer k-mesh than the energies' moved an energy of adsorption by up to 0.010 eV (0.7%), a wider cell (where the site was the same) by 0.01 eV (0.8%), and more held layers by 0.04 eV (3.3%), where the percentages are of those energies' mean size. By rev-vdW-DF2's static energies this ending would take up more Si even at the film's Si-poor limit, so a lone fragment here binds to a face that would probably be partly covered. The solid TiSi2 of a cycle's reactions is the usual form, against which this one's static energy is -0.015 eV an atom in rev-vdW-DF2. The film is taken to be this form of the crystal, though it may grow in another, or be amorphous.", "method": "Plane-wave PAW DFT in our DFT code. rev-vdW-DF2 made the structures and vibrations, from starts that learned potentials proposed, and r²SCAN+rVV10, optB88-vdW and RPBE are single points on those structures. optB88-vdW is close kin to rev-vdW-DF2, so their agreement shows little, and RPBE has no dispersion, so it binds large fragments too weakly. A star marks what is adsorbed. Each fragment is alone in its cell on a clean face, where a film that grows is crowded and rough. Energies are electronic, with no zero-point energy unless they say so. The slab is Ti30Si60, with its lowest 50 atoms held, in a cell of 1.36 nm² by 27.5 Å, with a dipole correction. Its k-mesh is 2×2 shifted for structures and 3×3 for energies, which are extrapolated from a Gaussian smearing of 0.2 eV. Each energy had a search for lower electronic states. rev-vdW-DF2's also tested for a magnet, and the other methods have spin only where it found one. Wavenumbers are with the slab held still, so by the reduced mass the stretch of a bond to one of its atoms is too low, by up to about half where that atom is much the lighter. Reactants and products are each at their lowest found, and apart, from runs that aren't among those timed here. Atoms count as bonded within 1.22 times the sum of their covalent radii plus 0.1 Å, and hollows of different stacking aren't told apart.", "search": "The learned potential PET-MAD began 18 scans and 40 guesses with the bonds half made, and refined the lowest, which it also tried at 24 other places. Another learned potential climbed from 32 copies of the lowest tops. DFT tried 2 of the lowest paths, and a lower one may exist. Moves between sites and conformers are taken to be faster than the step. One calculator jumped between all these structures, which is the likely cause of any warning on its trajectory's energy.", "known_errors": ["Against 15 barriers of small molecules on Ru, Rh, Ir and NiAl, derived from measurements (three are those of functionals that match molecular beams, one of them RPBE), the mean absolute error was 0.41 eV (46% of the mean size) in rev-vdW-DF2, 0.50 (55%) in r²SCAN+rVV10, 0.35 (39%) in optB88-vdW and 0.16 (18%) in RPBE. On average rev-vdW-DF2 put the 7 from the gas 0.56 eV (77%) too low, the 5 splittings on the surface 0.29 eV (31%) too low and the 3 recombinations 0.28 eV (22%) too high. In rev-vdW-DF2, 29 differences between them of over 0.2 eV (0.87 on average) were 58% off, and 86% had the right sign. So rev-vdW-DF2 missed our pass mark (0.2 eV and 25%, with differences under 50% off and 85% right in sign). RPBE met it. Trends between faces are barely tested. No measured case had a halogen, a precursor or a large ligand, or was on Mo or a silicide.", "In all 26 whole reactions that were checked against tabulated enthalpies (of metal halides, carbonyls and RuO₄), all four methods put the way from the gaseous precursor to the film too far uphill, by a mean 1.6 to 1.9 eV a molecule (47% to 57% of the mean size). Their spread doesn't show this error, and how it's shared among the steps is unknown.", "A random 162 steps were searched again on PET-MAD alone, about three times as hard and from another seed. In rev-vdW-DF2 its top was over 0.1 eV lower (about 14% of a typical barrier) in 24, and that much higher in 11. Only 10 of the lower ones were converged saddles that lead to the products, and those were at most 0.5 eV lower.", "As a test of the program alone, VASP made r²SCAN+rVV10 single points on the same structures for 1099 steps of smaller fragments without spin. Its barriers differed from our DFT code's by a mean 0.004 eV (0.6% of their mean size), and by at most 0.03."], "outcome": "The top is a saddle that was converged on DFT's forces, with a negative curvature along its mode. DFT relaxations from its two sides gave the structures before and after it. Those could stop at 0.05 eV/Å, so either may be a shelf and no true minimum. The saddle's mode hardly changes the reacting C–H distance, so it's mainly another motion, such as a turn, a slide or an approach to the slab.", "top_above_the_reactants_eV": {"rev-vdW-DF2": 1.15, "r²SCAN+rVV10": 1.22, "optB88-vdW": 1.26, "RPBE": 1.41, "range": "0.26 eV, 21% of their mean size (0.11 eV without RPBE)"}, "reaction_energy_eV": {"rev-vdW-DF2": -0.28, "r²SCAN+rVV10": -0.45, "optB88-vdW": -0.19, "RPBE": -0.18, "range": "0.27 eV, 98% of their mean size (0.26 eV without RPBE)", "signs": "agree"}, "rates": {"about": "By transition-state theory, at kT/h over the highest in free energy of the top and the two sides, with no tunnelling, diffusion or count of equivalent paths. Where two fragments meet, a constant is per site, and is to be multiplied by both coverages. The adsorbate's atoms vibrate harmonically on a rigid slab, with imaginary modes and those under 50 cm⁻¹ raised to that, which understates the entropy of what is loosely bound.", "°C": [200, 300, 400], "forward": {"rev-vdW-DF2_zero_point_change_to_the_top_eV": -0.16, "rev-vdW-DF2_prefactor_over_the_top_at_300_°C_per_s": "1.2e+12", "log10_rate_constant_per_s": {"rev-vdW-DF2": [1.5, 3.4, 4.8], "r²SCAN+rVV10": [0.8, 2.8, 4.2], "optB88-vdW": [0.3, 2.4, 3.9], "RPBE": [-1.2, 1.2, 2.8], "range": [2.7, 2.2, 2.0], "range_without_RPBE": [1.2, 1.0, 0.9]}}, "backward": {"rev-vdW-DF2_zero_point_change_to_the_top_eV": 0.0, "rev-vdW-DF2_prefactor_over_the_top_at_300_°C_per_s": "1.9e+12", "log10_rate_constant_per_s": {"rev-vdW-DF2": [-2.9, -0.2, 1.6], "r²SCAN+rVV10": [-5.5, -2.4, -0.2], "optB88-vdW": [-3.2, -0.5, 1.4], "RPBE": [-4.6, -1.6, 0.4], "range": [2.6, 2.2, 1.8], "range_without_RPBE": [2.6, 2.2, 1.8]}}}, "in_rev-vdW-DF2": {"apart": {"Ti(CH3CH(CH3)O)2*": "Ti to 3 Si and 3 Ti; O to 1 Ti", "Ti(CH3CH(CH3)O)(CH3C(CH3)O)*": "Ti to 3 Si and 2 Ti; C to 1 Si; O to 2 Ti", "H*": "H to 1 Si"}, "along_the_path": {"before": {"eV_against_the_top_on_the_structures_mesh": -0.95, "parting_C17–H18_Å": 1.11, "bonded": "Ti to 4 Si and 2 Ti; O to 1 Si and 1 Ti"}, "top": {"eV_against_the_top_on_the_structures_mesh": 0.0, "parting_C17–H18_Å": 2.31, "bonded": "Ti to 4 Si and 2 Ti; O to 1 Si and 1 Ti; H to 1 Ti"}, "after": {"eV_against_the_top_on_the_structures_mesh": -0.34, "parting_C17–H18_Å": 2.63, "bonded": "Ti to 3 Si and 2 Ti; O to 1 Si and 1 Ti; C to 1 Si; H to 1 Ti"}}, "at_the_top": {"bonds_to_the_slab_Å": {"Ti1–Si(s)": [2.49, 2.81, 2.96, 2.96], "Ti1–Ti(s)": [2.75, 3.09], "O12–Si(s)": [1.8], "O12–Ti(s)": [2.31], "H18–Ti(s)": [1.84]}, "own_bonds_Å": {"C2–C6": 1.51, "C6–C8": 1.51, "Ti1–O12": 2.19, "C6–O12": 1.51, "Ti1–C17": 2.25, "C13–C17": 1.5, "Ti1–H18": 1.78, "C17–C19": 1.51, "Ti1–O23": 1.92, "C17–O23": 1.35}, "bader_charge_e": -0.38, "bader_charges_e": {"Ti1": 1.46, "C2": 0.01, "C6": 0.35, "C8": 0.01, "O12": -1.33, "C13": 0.02, "C17": 0.47, "C19": 0.02, "O23": -1.09}, "work_function_eV": {"clean": 4.95, "with_it": 4.29}, "d_band_centre_of_the_bonded_atoms_when_clean_eV": 1.01, "largest_move_of_a_slab_atom_Å": 0.26, "wavenumbers_cm-1": "36i 48 65 76 108 117 137 144 165 176 197 200 207 219 237 243 268 330 350 378 396 459 470 526 550 584 709 771 862 910 910 914 937 999 1026 1067 1132 1158 1192 1214 1277 1311 1325 1343 1350 1351 1362 1405 1412 1420 1423 1430 1432 1435 1444 1452 2880 2888 2910 2935 2943 2962 2969 2999 3001 3005 3019 3035 3050", "structure_Å": "Ti1 0.00 0.00 0.88; C2 1.31 -3.19 2.71; H3 1.87 -3.68 3.52; H4 0.45 -2.66 3.14; H5 0.95 -3.99 2.04; C6 2.23 -2.23 1.99; H7 3.05 -2.79 1.50; C8 2.80 -1.15 2.87; H9 3.32 -0.38 2.28; H10 2.02 -0.66 3.47; H11 3.54 -1.61 3.54; O12 1.49 -1.60 0.83; C13 -2.49 0.32 3.06; H14 -3.18 1.07 2.62; H15 -2.65 0.32 4.15; H16 -2.75 -0.67 2.67; C17 -1.05 0.67 2.76; H18 -0.61 1.67 0.73; C19 -0.57 1.99 3.29; H20 0.46 2.21 2.96; H21 -1.23 2.81 2.96; H22 -0.57 1.98 4.39; O23 -0.16 -0.34 2.76; Si(s) -0.16 -0.64 -1.84; Ti(s) 2.40 -0.51 -1.00; Ti(s) -0.33 1.91 -1.07; Si(s) 0.65 -2.57 -0.44; Si(s) -2.18 -0.14 -0.30; Si(s) 2.09 1.92 0.03"}}, "doubts": ["Some of these results are doubtful; see the notes after them."], "notes_on_the_results": {"doubts": ["Ti(CH3CH(CH3)O)2* moves an atom of the slab by 1.24 Å, so it doesn't simply lie on the face as that was cut.", "Ti(CH3CH(CH3)O)(CH3C(CH3)O)* moves an atom of the slab by 1.0 Å, so it doesn't simply lie on the face as that was cut."]}, "run_times": ["a search for a fragment's poses with the learned potential PET-MAD (113 atoms): 1,363 s on 16 vCPUs (Intel Xeon).", "a search for a step's saddles with the learned potential PET-MAD (113 atoms): 1,173 s on 16 vCPUs (Intel Xeon).", "rev-vdW-DF2 search for a saddle and its ends in our DFT code, with the learned potential PET-MAD choosing the steps, 2 runs (113 atoms): 215 to 927 s each on 16 vCPUs (AMD EPYC).", "rev-vdW-DF2 relaxation of a slab in our DFT code (90 atoms): 52 s on 16 vCPUs (Intel Xeon).", "rev-vdW-DF2 single point on a slab in our DFT code, with a search for lower electronic states, 3 runs (90 to 113 atoms): 22 to 632 s each on 16 vCPUs (AMD EPYC, Intel Xeon).", "r²SCAN+rVV10 single point on a slab in our DFT code, with a search for lower electronic states, 2 runs (90 to 113 atoms): 124 to 385 s each on 16 vCPUs (AMD EPYC, Intel Xeon).", "optB88-vdW single point on a slab in our DFT code, with a search for lower electronic states, 2 runs (90 to 113 atoms): 68 to 72 s each on 16 vCPUs (AMD EPYC, Intel Xeon).", "RPBE single point on a slab in our DFT code, with a search for lower electronic states, 2 runs (90 to 113 atoms): 31 to 38 s each on 16 vCPUs (AMD EPYC).", "searches for saddles and their ends with a learned potential, and not DFT (113 atoms): 23 s on one shared H100.", "rev-vdW-DF2 force constants of an adsorbate by finite differences in our DFT code, 4 runs (113 atoms): 668 to 1,388 s each on 16 vCPUs (AMD EPYC, Intel Xeon)."]}